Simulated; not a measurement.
{"formula": "PbCdZnO4", "space_group": "Imma", "property": "refractive index and optical absorption", "method": {"name": "r²SCAN by independent particles, moved to HSE06's gap, without excitons, local fields, phonons or spin–orbit coupling", "program": "dft", "known_error": "In our tests on 54 crystals with direct gaps over 1.2 eV, it missed the refractive index measured below the gap by 3% on average, while Abbe numbers were about a quarter too high, and absorption near the edge was often only half the measured."}, "notes": ["The onsets share the error of HSE06's gap. In our tests on 31 oxides and halides of Zn, Cd, Ga, In, Ge, Sn or Sb, HSE06's gap was nearly always narrower than the measured one, by 0.55 eV on average.", "The remaining notes are on the crystal's structure and ground state.", "The gap of an oxide of Zn, Cd, In or tetravalent Sn in r²SCAN is often half the real one."], "caution": "Some of these results are doubtful; see the notes after them.", "values": {"refractive_index_at_long_wavelengths": 2.22, "electronic_permittivity": 4.92, "refractive_index_at_589_nm": 2.48, "refractive_index_at_589_nm_by_polarisation": {"along a": 2.57, "along b": 2.39, "along c": 2.49}, "birefringence_at_long_wavelengths": 0.072, "birefringence_at_589_nm": 0.18, "abbe_number": null, "onset_of_direct_absorption_at_1_per_μm_eV": 2.02, "onset_above_band_gap_eV": 0.81, "onset_of_direct_absorption_at_10_per_μm_eV": 2.66, "direct_absorption_at_589_nm_per_μm": 2.2, "efficiency_of_an_ideal_solar_cell_0.5_μm_thick_by_direct_absorption_percent": 18.1}, "structure": {"cell": {"a": 6.284, "b": 6.617, "c": 9.07}, "sites": [["Pb", "4a", 0, 0, 0], ["Cd", "4c", 0.25, 0.25, 0.25], ["Zn", "4e", 0, 0.25, 0.642], ["O", "8h", 0, 0, 0.236], ["O", "8i", 0.2405, 0.25, 0.995]], "relaxed_in": "r²SCAN", "starting_structure": "a calculated one from the Alexandria database"}, "ground_state": {"method": "r²SCAN", "program": "dft", "energy_above_hull_meV_per_atom": 58, "magnetic_order": "none"}, "notes_on_the_results": {"notes": ["Every transition is moved up by 0.98 eV, which makes the least direct gap 1.21 eV, as in HSE06. That is also its band gap.", "The transition across r²SCAN's least direct gap, at Γ, is forbidden or nearly so: its Kane energy 2|p|²/m is under 0.01 eV. The first transition at that point whose mean Kane energy is 1 eV or more lies 0.86 eV higher.", "Direct absorption that is under 1 per μm, but can still matter in a thick piece, begins at the least direct gap of 1.21 eV.", "Some polarisation reaches 1 per μm at 1.82 eV, and at 2.17 eV all of them do, a spread of 0.36 eV. By axis, it is first reached at 1.82 eV along a, 2.03 eV along b and 2.17 eV along c.", "Up to 8 eV, the mean ε₂, smoothed by 0.1 eV, has peaks of 2.4 at 3.8 eV, 3.5 at 5.9 eV and 4.9 at 7.0 eV.", "Light of 589 nm lies above the direct gap, so the index there is the real part of a complex one, which we haven't tested and which can change fast with the wavelength. The mean index rises by 0.0929 from 656 to 486 nm, for an Abbe number of 16.0, which doesn't count, since the crystal absorbs at or near those wavelengths.", "Sunlight (AM1.5G) offers 39.7 mA/cm² above the band gap of 1.21 eV, of which a film 500 nm thick on a mirror, with no reflection at its front, absorbs 22.0. With only the radiative loss of a perfect absorber with that gap, a film's efficiency would be 18.1%. That is as uncertain as the absorption near the edge.", "The shift exceeds the gap that it corrects, so the strength of the absorption near the edge is uncertain. If p, d or f levels of Pb form a band edge, spin–orbit coupling mixes them, which can brighten a weak or forbidden transition, though not one that parity forbids, and can shrink the spread between polarisations."]}, "run_times": {"this_property": ["HSE06 single point with band energies (14 atoms, 75 k-points, bands at 4 k-points): 39 s on 16 vCPUs (Intel Xeon).", "r²SCAN single point with independent-particle optics (14 atoms, 192 k-points, 112 bands, k·p interpolation between the k-points): 78 s on 4 vCPUs (Intel Xeon).", "r²SCAN single point with independent-particle optics (14 atoms, 192 k-points, 1 k-point for the optics, 17 empty bands): 28 s on 4 vCPUs (Intel Xeon).", "Together these used 17 vCPU-minutes."]}}